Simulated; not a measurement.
{"conductor": "Mo (bcc)", "boundary": "Σ9 (221)[1-10] symmetric tilt boundary", "disorientation_deg": 38.9, "guest": "Ta", "series": ["The resistance that guests add to the Σ9 (221)[1-10] symmetric tilt boundary of Mo (bcc)", "The resistance that Ta adds to conductors' grain boundaries"], "method": "Landauer transmission at zero bias between two semi-infinite perfect crystals, from plane-wave PAW DFT in our DFT code, in r²SCAN, PBEsol and LAK (the meta-GGA of Lebeda, Aschebrock and Kümmel), all on one structure. The junction's potential comes from a slab of 95 atoms, with about 15 Å or more of each crystal, k-points that span 38 Å or more, a Gaussian smearing of 0.1 eV and no search for lower electronic states. Each crystal's potential comes from a bulk run of its own. The plane waves fade out smoothly around 450 eV in r²SCAN, 300 eV in PBEsol and 570 eV in LAK. The conductance per area, G, is averaged over the electrons' energies at 300 K, with the atoms at rest, and is summed over 1,101 inequivalent k-points in r²SCAN, which the program refined. With G₁ and G₂ the perfect crystals' ballistic conductances, the specific resistance is 1/G − (1/G₁ + 1/G₂)/2, a formula that takes the arriving electrons' directions to be randomised. 1 fΩ m² is 10⁻¹⁵ Ω m². Those sizes and methods are of the cell with 3.36 guests per nm². The clean boundary has the same cutoffs, in its own repeat.", "structure_found_by": "The clean boundary is flat, ordered and at 0 K. 2,427 trials on interatomic potentials, ranked by the learned potential PET-MAD, proposed its forms. r²SCAN relaxed the best in a periodic bicrystal, whose boundaries are about 13 Å apart, and this is the lowest that ended soundly, or the simplest that ties with it. It was then set between two perfect crystals at r²SCAN's lattice, which were held at the offset of that bicrystal's grains, and r²SCAN relaxed the 20 Å between them again, in a slab with about 7 Å or more of each. At 1.12 guests per nm², a learned potential proposed the guest's sites, r²SCAN relaxed 7 of them, and the lowest sound one was taken. Each denser cell starts from that site in a smaller repeat, with no new search, so it needn't be the lowest form at its coverage, and whether it would form wasn't calculated. Every cell was relaxed as a bicrystal with guests at one of its two boundaries, whose grains could part and slide, and then between perfect crystals as the clean one was. The guests are an ordered array, and not a random one. The dilute guest had no moment over 0.1 μB, so no cell has spin.", "tests": "On 15 ordered grain boundaries in 11 conductors, 25 Å of each crystal in the slab changed the resistance by at most 0.5%. Relaxing a region about 10 Å thicker around each of those boundaries changed its resistance by at most 2%. As a second code, SIESTA with TBtrans repeated 200 of our smaller ordered boundaries in PBEsol, on the same structures and by the same formula. Of those, 95 had a guest, and 183 were drawn at random. It gave no result on 2 more. Our DFT code's whole resistance differed from SIESTA's by a median 1.3%, and by at most 20%. In seven null tests, in which the guest was the host's own atom in a shaken supercell, the resistance came within 1.5% of the clean boundary's, and our margin for a real change is twice that. Without the refined run, what the guests add in the main method moved by a median 0.2% of the clean boundary's resistance, and by at most 3%, in 51 cells of 19 cases. A null test at copper's coherent twin was then 3.6% off, so without that run the margin is 7% at a boundary that reflects under a tenth.", "lab_check": "We found no usable measurement of what a known amount of an impurity adds to a boundary's resistance. On elemental metals' clean boundaries this method missed its lab check, as in earlier studies, since real polycrystals resisted up to several times as much.", "the_dilute_site": {"about": "In r²SCAN, PBEsol and RPBE, on r²SCAN's structures, scaled to each method's lattice, at a fixed length and at 0 K. A negative energy favours the boundary over the guest's lowest site in the bulk. In 20 tests, twice the area moved such an energy by about 0.04 eV on average (3 to 6% of the mean size), and by 0.2 eV at most. The lab check above isn't of these energies.", "sort": "in place of Mo", "distance_from_the_boundary's_plane_A": 0.71, "segregation_energy_eV": {"r²SCAN": -0.37, "PBEsol": -0.35, "RPBE": -0.34}}, "by_coverage": [{"guests_per_nm2": 1.12, "guests'_spacing_along_their_rows_and_between_those_A": [9.5, 9.4], "doubts": ["Some of these results are doubtful; see the notes after them."], "results": {"r²SCAN": {"specific_resistance_fOhm_m2": 0.815, "conductance_per_fOhm_m2": 0.6058, "perfect_crystal's_ballistic_conductance_per_fOhm_m2": 1.2, "percent_of_channels_reflected": 49.4, "program's_estimate_of_the_k_sum's_error_in_the_conductance_percent": 0.9}, "PBEsol": {"specific_resistance_fOhm_m2": 0.783, "conductance_per_fOhm_m2": 0.6289, "perfect_crystal's_ballistic_conductance_per_fOhm_m2": 1.24, "percent_of_channels_reflected": 49.2, "program's_estimate_of_the_k_sum's_error_in_the_conductance_percent": 0.8}, "LAK": {"specific_resistance_fOhm_m2": 0.852, "conductance_per_fOhm_m2": 0.5812, "perfect_crystal's_ballistic_conductance_per_fOhm_m2": 1.15, "percent_of_channels_reflected": 49.5, "program's_estimate_of_the_k_sum's_error_in_the_conductance_percent": 0.8}}, "clean_boundary's_specific_resistance_fOhm_m2": {"r²SCAN": 0.894, "PBEsol": 0.846, "LAK": 0.944}, "added_resistance_fOhm_m2": {"r²SCAN": -0.079, "PBEsol": -0.063, "LAK": -0.092}, "added_as_percent_of_the_clean": {"r²SCAN": -9, "PBEsol": -7, "LAK": -10}, "agreement": "All 3 methods with a value have it lower the resistance, by 7% to 10%.", "in_r²SCAN": {"guest's_neighbours_within_1.25_times_its_shortest_bonds_A": {"Mo": [2.75, 2.75, 2.87, 2.87, 2.97, 2.97, 3.05, 3.08, 3.17, 3.26, 3.28]}, "widening_over_the_clean_boundary_A": 0.0, "grains'_slide_from_the_start_A": 0.03, "largest_change_in_a_distance_under_3.5_A_from_the_start_A": 0.01, "guest's_Bader_charge_e": 0.77}, "notes_on_the_results": {"doubts": ["In r²SCAN and PBEsol and LAK this cell or the clean one lacks the second, refined self-consistent run, so their difference is less sure.", "In the transmission's longer slab r²SCAN leaves a force of 0.10 eV/Å on a relaxed atom."]}}, {"guests_per_nm2": 3.36, "guests'_spacing_along_their_rows_and_between_those_A": [4.5, 6.7], "doubts": ["Some of these results are doubtful; see the notes after them."], "results": {"r²SCAN": {"specific_resistance_fOhm_m2": 0.72, "conductance_per_fOhm_m2": 0.6432, "perfect_crystal's_ballistic_conductance_per_fOhm_m2": 1.2, "percent_of_channels_reflected": 46.3, "program's_estimate_of_the_k_sum's_error_in_the_conductance_percent": 0.8}, "PBEsol": {"specific_resistance_fOhm_m2": 0.709, "conductance_per_fOhm_m2": 0.6595, "perfect_crystal's_ballistic_conductance_per_fOhm_m2": 1.24, "percent_of_channels_reflected": 46.8, "program's_estimate_of_the_k_sum's_error_in_the_conductance_percent": 0.8}, "LAK": {"specific_resistance_fOhm_m2": 0.737, "conductance_per_fOhm_m2": 0.6225, "perfect_crystal's_ballistic_conductance_per_fOhm_m2": 1.15, "percent_of_channels_reflected": 45.9, "program's_estimate_of_the_k_sum's_error_in_the_conductance_percent": 0.7}}, "clean_boundary's_specific_resistance_fOhm_m2": {"r²SCAN": 0.894, "PBEsol": 0.846, "LAK": 0.944}, "added_resistance_fOhm_m2": {"r²SCAN": -0.174, "PBEsol": -0.137, "LAK": -0.208}, "added_as_percent_of_the_clean": {"r²SCAN": -19, "PBEsol": -16, "LAK": -22}, "agreement": "All 3 methods with a value have it lower the resistance, by 16% to 22%.", "in_r²SCAN": {"guest's_neighbours_within_1.25_times_its_shortest_bonds_A": {"Mo": [2.72, 2.72, 2.89, 2.89, 2.92, 2.92, 3.01, 3.21, 3.28, 3.28, 3.29, 3.3, 3.36]}, "widening_over_the_clean_boundary_A": 0.0, "grains'_slide_from_the_start_A": 0.27, "largest_change_in_a_distance_under_3.5_A_from_the_start_A": 0.31, "guest's_Bader_charge_e": 0.77}, "notes_on_the_results": {"doubts": ["In r²SCAN and PBEsol and LAK this cell or the clean one lacks the second, refined self-consistent run, so their difference is less sure.", "In the transmission's longer slab r²SCAN leaves a force of 0.11 eV/Å on a relaxed atom."]}}], "the_boundary": {"about": "In r²SCAN, for the clean boundary in the periodic bicrystal. A bond joins atoms within 3.8 Å. An atom is disturbed if its neighbours lie, as a root mean square, over a tenth of the shortest bond from their places in either grain.", "lattice_constants_A": [3.151, 3.151, 3.151], "energy_J_m2": 2.258, "excess_volume_A3_per_A2": 0.25, "repeat's_area_A2": 29.8, "the_boundary's_plane_is": "no mirror or glide plane", "disturbed_atoms_per_nm2": 33.6, "net_bonds_missing_per_nm2": 13.4, "shortest_distances_A": {"bicrystal": {"Mo–Mo": 2.41}, "bulk": {"Mo–Mo": 2.73}}}, "structure_at_3.36_guests_per_nm2": {"guest's_place_among_the_atoms_between_counted_from_0": 18, "repeat_in_the_plane_A": [[4.4559, 0.0, 0.0], [2.2279, 6.6838, 0.0]], "lower_crystal": {"fills_the_heights_below_A": 3.036, "vectors_A": [[-4.4559, 0.0, 0.0], [-2.2279, -6.6838, 0.0], [-2.2279, -1.4853, 0.5251]], "atoms_A": [["Mo", 2.228, 1.362, 6.449]]}, "atoms_between_A": [["Mo", 4.456, 3.586, 3.301], ["Mo", 2.228, 2.105, 3.826], ["Mo", 4.456, 0.621, 4.344], ["Mo", 4.456, 5.825, 4.868], ["Mo", 2.228, 4.337, 5.401], ["Mo", 4.456, 2.85, 5.922], ["Mo", 2.228, 1.364, 6.443], ["Mo", 2.228, 6.56, 6.97], ["Mo", 4.456, 5.074, 7.501], ["Mo", 2.228, 3.584, 8.023], ["Mo", 4.456, 2.106, 8.555], ["Mo", 2.228, 0.613, 9.069], ["Mo", 2.228, 5.801, 9.582], ["Mo", 4.456, 4.329, 10.138], ["Mo", 2.228, 2.857, 10.706], ["Mo", 4.456, 1.406, 11.074], ["Mo", 4.456, 6.486, 11.681], ["Mo", 2.228, 5.03, 12.122], ["Ta", 4.456, 3.664, 13.353], ["Mo", 2.228, 2.103, 13.397], ["Mo", 4.455, 0.657, 13.406], ["Mo", 2.228, 5.0, 14.686], ["Mo", 4.456, 6.456, 15.095], ["Mo", 4.456, 1.384, 15.733], ["Mo", 2.228, 2.83, 16.098], ["Mo", 4.456, 4.303, 16.656], ["Mo", 2.228, 5.778, 17.213], ["Mo", 2.228, 0.586, 17.727], ["Mo", 4.456, 2.081, 18.247], ["Mo", 2.228, 3.556, 18.778], ["Mo", 4.456, 5.048, 19.3], ["Mo", 2.228, 6.536, 19.824], ["Mo", 2.228, 1.34, 20.353], ["Mo", 4.456, 2.822, 20.877], ["Mo", 2.228, 4.307, 21.397], ["Mo", 4.456, 5.793, 21.922], ["Mo", 4.456, 0.585, 22.446]], "upper_crystal": {"fills_the_heights_above_A": 22.711, "vectors_A": [[4.4559, 0.0, 0.0], [2.2279, 6.6838, 0.0], [2.2279, 1.4853, 0.5251]], "atoms_A": [["Mo", 4.456, 5.046, 19.298]]}}, "run_times": ["r²SCAN relaxation between two leads, in our DFT code (63 atoms): 13 s on one H200.", "r²SCAN relaxation of a bicrystal and its third vector, in our DFT code, 2 runs (144 atoms): 137 to 241 s each on 32 vCPUs (AMD EPYC 9755, Intel Xeon).", "r²SCAN relaxation between two leads, in our DFT code, 2 runs (63 to 189 atoms): 231 to 405 s each on 32 vCPUs (AMD EPYC, Intel Xeon).", "r²SCAN transmission in our DFT code, 2 runs (95 to 285 atoms): 5,908 to 25,440 s each on 32 vCPUs (AMD EPYC, Intel Xeon).", "PBEsol transmission in our DFT code, 2 runs (95 to 285 atoms): 3,102 to 14,374 s each on 32 vCPUs (AMD EPYC 9755, Intel Xeon).", "LAK transmission in our DFT code, in which at least one calculation stopped for want of memory: 911 s on 32 vCPUs (Intel Xeon).", "LAK transmission in our DFT code, 2 runs (95 to 285 atoms): 82 to 757 s each on one H100.", "r²SCAN transmission in our DFT code (95 atoms): 70 s on one H100.", "PBEsol transmission in our DFT code (95 atoms): 64 s on one H100.", "r²SCAN relaxation of a bicrystal and its third vector, in our DFT code, 2 runs (48 atoms): 133 to 246 s each on 16 vCPUs (AMD EPYC 9755, Intel Xeon).", "LAK transmission in our DFT code (95 atoms): 1,807 s on 32 vCPUs (Intel Xeon)."]}